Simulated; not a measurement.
{"formula": "Ag2AlAsS4", "space_group": "P1", "property": "Pockels effect", "method": {"name": "r²SCAN perturbation theory for χ⁽²⁾, the Raman tensors, the Born charges and the vibrations at Γ, in a clamped cell at 0 K and at low optical frequency", "program": "The DFT code, with our own scripts for combining those by Veithen, Gonze and Ghosez's formula", "known_error": "In our tests on ten bulk crystals with gaps over 1.5 eV in r²SCAN, a main entry was typically 16% from the measured one and 0.6 to 1.3 times it, but three or four times off against films of AlN and GaN, and other entries were rougher."}, "notes": ["r is in Voigt's notation, with x along a and y in the plane of a and b. Symmetry gives the entries that aren't listed, and all change sign in the inverted crystal.", "Each largest value is over all polarisations of the light and directions of the field. The field's sense, which isn't given, is the one that makes r positive, and its parts' signs follow that.", "A field E changes the refractive index n by −n³rE/2.", "The electrons' and the ions' parts are given for the six largest entries only.", "The remaining notes are on the crystal's structure and ground state.", "r²SCAN puts Cu's and Ag's filled d levels too high, so such a compound's gap is typically 0.6 to 1.1 eV too narrow, and can close."], "values": {"largest_r_pm_per_V": 16.2, "largest_n3r_pm_per_V": 280, "largest_n3r_over_the_permittivity_along_the_field_pm_per_V": 22.7, "of_the_largest_r": {"light_polarised": "at θ = 63° from z and φ = −122° from x", "field": "at θ = 52° from z and φ = −95° from x", "electrons_part_pm_per_V": 5.2, "ions_part_pm_per_V": 11.0, "clamped_permittivity_along_the_field": 13.1, "vibrations_that_give_most": [{"frequency_cm-1": 152, "part_pm_per_V": 3.66, "kinetic_energy": "49% on As, 36% on S and 12% on Al"}, {"frequency_cm-1": 49, "part_pm_per_V": 1.62, "kinetic_energy": "65% on Ag, 19% on S and 11% on As"}]}, "of_the_largest_n3r_over_the_permittivity": {"light_polarised": "at θ = 61° from z and φ = −116° from x", "field": "at θ = 65° from z and φ = −119° from x", "refractive_index": 2.596, "r_pm_per_V": 14.8, "electrons_part_pm_per_V": 5.37, "ions_part_pm_per_V": 9.45, "clamped_permittivity_along_the_field": 11.4, "vibrations_that_give_most": [{"frequency_cm-1": 152, "part_pm_per_V": 2.78, "kinetic_energy": "49% on As, 36% on S and 12% on Al"}, {"frequency_cm-1": 49, "part_pm_per_V": 1.64, "kinetic_energy": "65% on Ag, 19% on S and 11% on As"}]}, "r_pm_per_V": {"r22": 9.21, "r52": -5.63, "r63": -5.61, "r41": -4.42, "r62": 4.39, "r23": -4.16, "r32": 3.62, "r43": 3.53, "r53": 2.72, "r51": 2.15, "r61": -1.86, "r42": -1.62, "r13": 1.39, "r33": -1.26, "r11": 1.0, "r31": -0.67, "r21": 0.3, "r12": 0.28}, "electrons_parts_pm_per_V": {"r22": 3.75, "r52": -2.45, "r63": -2.54, "r41": -2.26, "r62": 0.88, "r23": -0.77}, "ions_parts_pm_per_V": {"r22": 5.46, "r52": -3.18, "r63": -3.07, "r41": -2.16, "r62": 3.51, "r23": -3.39}, "refractive_indices_for_light_polarised": {"at θ = 80° from z and φ = 174° from x": 2.494, "at θ = 82° from z and φ = 83° from x": 2.599, "at θ = 12° from z and φ = −45° from x": 2.641}}, "structure": {"cell": {"a": 5.193, "b": 6.283, "c": 6.364, "alpha": 71.73, "beta": 67.52, "gamma": 88.49}, "sites": [["Ag", "1a", 0, 0, 0], ["Ag", "1a", 0.1957, 0.6367, 0.5636], ["Al", "1a", 0.4594, 0.4961, 0.0044], ["As", "1a", 0.6971, 0.2619, 0.4622], ["S", "1a", 0.1368, 0.186, 0.2536], ["S", "1a", 0.3862, 0.8097, 0.7777], ["S", "1a", 0.6532, 0.6141, 0.2235], ["S", "1a", 0.8047, 0.3361, 0.7593]], "relaxed_in": "r²SCAN", "starting_structure": "a calculated one from the Alexandria database"}, "ground_state": {"method": "r²SCAN", "program": "dft", "energy_above_hull_meV_per_atom": 104, "magnetic_order": "none"}, "notes_on_the_results": {"notes": ["The electrons' response keeps r²SCAN's own gap, which is about 1.8 eV on its k-mesh, though a mesh can miss the band edges. The cell is clamped, as above its acoustic resonances, so the part that a piezoelectric strain adds is left out.", "The product n³r is largest for about the same light and field as r."]}, "run_times": {"this_property": ["r²SCAN DFPT Raman tensors and χ⁽²⁾ with their ground state (8 atoms, 80 k-points, further k-points of its own for the field's response): 4.5 min on 16 vCPUs (Intel Xeon).", "r²SCAN DFPT Γ-point phonons, permittivity and Born charges with their ground state (8 atoms, 120 k-points, further k-points of its own for the field's response): 87 s on 16 vCPUs (Intel Xeon).", "Together these used 96 vCPU-minutes."]}}